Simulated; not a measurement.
{"formula": "GaTiV2O6", "space_group": "R3", "property": "magnetic ground state among collinear orders", "method": {"name": "r²SCAN+U (U = 1.4 eV on Ti and 1 eV on V)", "program": "dft", "known_error": "On oxides and halides with a U in our tests, it told rightly whether a magnet has a net moment or is an antiferromagnet in 158 of 184, missed measured ordered moments by 0.3 μB on average, and gave an order to 10 of 11 that really have none. Its competing phases and elements may have used any of our builds. Put on one zero, their energies agreed within 0.13 meV per atom in nine of ten, but about one magnetic run in fifty ended in another state."}, "notes": ["The moments are spins alone, and a site's is that within a sphere whose radius is about 0.4 of its atom's shortest bond.", "A label such as V1 counts that element's sites, in the structure's order.", "In our tests on oxides, the gap in r²SCAN with a U missed measured ones by 0.5 eV on average, and was about as often too wide as too narrow."], "caution": "Some of these results are doubtful; see the notes after them.", "values": {"magnetic_order": "antiferromagnetic", "kind_of_order_is_decided_in_this_method": true, "net_moment_μB_per_formula_unit": 0.0, "site_moments_μB": {"Ti": [0.1, -0.1], "V1": [1.57, -1.57], "V2": [2.0, -2.0]}, "list_of_orders": [{"order": "the ground state's order (spins opposed in half of the V1–V2 pairs at 3.72 Å and none of the V1–V1 pairs at 5.05 Å)", "energy_meV_per_magnetic_atom": -1.6}, {"order": "parallel spins", "energy_meV_per_magnetic_atom": 0}, {"order": "spins opposed in 1/6 of the V1–V2 pairs at 3.72 Å and 1/3 of the V1–V1 pairs at 5.05 Å", "energy_meV_per_magnetic_atom": 5.0}, {"order": "spins opposed in all of the V1–V2 pairs at 3.72 Å and none of the V1–V1 pairs at 5.05 Å", "energy_meV_per_magnetic_atom": 33}]}, "structure": {"cell": {"a": 5.056, "c": 13.846}, "sites": [["Ga", "3a", 0, 0, 0], ["Ti", "3a", 0, 0, 0.4986], ["V", "3a", 0, 0, 0.2951], ["V", "3a", 0, 0, 0.7943], ["O", "9b", 0.0275, 0.6794, 0.5624], ["O", "9b", 0.0431, 0.3583, 0.0597]], "relaxed_in": "r²SCAN+U (U = 1.4 eV on Ti and 1 eV on V)", "starting_structure": "a calculated one from the Alexandria database"}, "ground_state": {"method": "r²SCAN+U", "program": "dft", "energy_above_hull_meV_per_atom": 62}, "notes_on_the_results": {"notes": ["By their coarse meshes of k-points, the list's energies can be several meV off.", "Spins are opposed in half of the V1–V2 pairs at 3.72 Å and in none of the V1–V1 pairs at 5.06 Å. The spins form (001) layers 2.3 Å apart, two up and two down.", "This is the lowest state found from ten collinear starts. The list's distances and energies, per V, are from rougher runs with fewer k-points, on the structure relaxed from parallel spins. With the two compared states relaxed and with the full k-points, this state lies 2.0 meV per V below parallel spins. The list leaves out further states, from +7.1 up.", "The electrons with a U may settle in several states, and this is the lowest that a search found in this cell."]}}